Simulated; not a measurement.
{"material": "amorphous SiO₂/largely crystalline HfO₂ with an oxide layer of 50% Bi and 50% Ca", "family": "dipole layers between amorphous silica and largely crystalline hafnia", "design": {"dopant": "Ca", "codopant": "Bi", "share": 50}, "added_cations_1e14_per_cm2": {"Bi": 3.63, "Ca": 3.63}, "method": "Learned potentials made this structure. NEP89 quenched the two films, and PET-MAD relaxed them, and then, with every mass set to 25 u, melted the middle of the stack at 5000 K, held it at 3200 K for 4.5 ps, cooled it to 1400 K in 9 ps and then to 100 K, and relaxed it. r²SCAN at 500 eV (PAW, Γ point, dipole correction) then relaxed it for up to 12 steps, towards 0.12 eV/Å. Atoms tagged 0 stayed where the potentials put them, and those tagged 2 moved as one body. The undoped stacks' and crystalline oxides' values were calculated beforehand in the DFT code, with the same PAW files. A threshold shift is the vacuum step of a blank, which is the same stack with a layer of HfO₂, less this stack's.", "check_against_measurements": "This method missed its check: for six elements, differences between mean shifts were 0.32 V off, where 0.25 was allowed and predicting no change gives 0.44. That supports a large change's direction, and not its size. The other quantities are unchecked. No measured shift was compared for Bi. No measured shift was compared for Ca.", "limits": "There is no silicon channel, gate metal or fixed charge, and the layer was put at the interface by hand. The potentials have no explicit long-range electrostatics. PET-MAD's energies favour large dipoles more than r²SCAN's do, so it probably exaggerates differences between layers. The slab's free faces can set its gap. The melt's height is fixed by an assumed volume for each oxide, which the added thickness mostly repeats.", "note": "This is one small glass. Its step scatters from glass to glass by 0.6 to 1.2 V, depending on the layer, so only the mean of many is a prediction. A state's shares are as the DFT code divides it among the atoms, and another division would give other shares.", "zero_of_the_shifts": "The blank only adds HfO₂ to HfO₂, which should shift nothing, yet its vacuum step lies 0.26 ± 0.05 V from that of the stack with no layer, for an unknown cause. So the zero of these shifts is unsure by about that much, and those from the blank were mostly more negative than the measured ones.", "threshold_shift_of_all_cells_V": {"mean": -0.897, "standard_error": 0.081, "cells": 127, "mean_from_the_stack_with_no_layer": -0.626}, "r2SCAN": {"vacuum_step_hafnia_less_silica_eV": -1.793, "slab_gap_eV": 3.159, "highest_filled_state_shares": {"O": 0.94, "Si": 0.03, "Hf": 0.0, "Ca": 0.0, "Bi": 0.03}, "lowest_empty_state_shares": {"O": 0.41, "Si": 0.02, "Hf": 0.01, "Ca": 0.0, "Bi": 0.56}, "threshold_shift_V": 0.153, "largest_force_left_eV_per_angstrom": 0.069, "dopants": {"Bi": {"effective_coordination_number": 3.36, "oxygen_bond_angstrom": 2.165, "share_of_its_oxygens_on_Si": 0.64, "share_of_its_oxygens_on_Hf": 0.27}, "Ca": {"effective_coordination_number": 5.11, "oxygen_bond_angstrom": 2.4, "share_of_its_oxygens_on_Si": 0.44, "share_of_its_oxygens_on_Hf": 0.56}}, "Si_O_Si_bridges": 43, "oxygens_on_one_Si": 11, "O_O_bonds": 0}, "HSE06_on_that_structure": {"vacuum_step_hafnia_less_silica_eV": -1.929, "slab_gap_eV": 4.144}, "structure_from_the_learned_potentials": {"cell_angstrom": [10.5, 10.5, 29.0], "elements": "O O Si O Si O Si O O O O Si O Si O O Si O O O O O O Si O O O O Si O O O Si Si Si O O Si O O Si O Si O O Si Si O O Si O Si Si O Si Si O O O O O O O O O O O Si O O Si Si O O Hf Hf O O O Hf Hf O O O O Hf Hf O Hf O Hf Hf O O O O O O O Hf Hf O O O O O O O O O Hf Hf O O O Hf Hf O O Hf O Hf O O O O Hf O Hf Hf O Hf Hf O O O O O Hf O Hf O O O Ca Bi O O Bi Bi O O O Bi O O Ca Ca O O Ca O", "tags": "000011001110110101010000001100001000010110110011101011110100011001001010111221221112122122212111212211112111122112121222212221112221122212121221111111111111111111", "positions_angstrom": [[2.664, 7.051, 7.438], [5.564, 3.476, 7.909], [6.219, 0.589, 6.939], [2.446, 10.055, 8.849], [4.11, 4.941, 12.795], [8.544, 1.741, 10.44], [6.163, 3.412, 6.408], [1.375, 8.033, 5.405], [5.209, 0.974, 11.321], [6.584, 6.705, 9.977], [6.345, 10.044, 13.088], [8.824, 4.387, 7.226], [5.02, 6.054, 11.983], [5.034, 9.97, 14.161], [7.292, 1.156, 8.051], [0.874, 5.931, 10.676], [5.41, 6.345, 5.915], [3.964, 7.08, 9.8], [6.736, 7.254, 5.606], [9.413, 10.217, 9.028], [0.376, 8.959, 7.656], [8.032, 5.595, 7.906], [9.531, 3.603, 8.467], [0.558, 3.048, 8.489], [3.46, 4.846, 8.487], [6.916, 9.828, 6.204], [3.848, 5.475, 14.258], [1.226, 3.27, 14.949], [0.179, 8.973, 6.058], [4.008, 6.889, 5.221], [3.392, 2.081, 8.509], [5.607, 4.732, 5.591], [1.28, 4.501, 11.277], [7.649, 8.38, 6.396], [3.836, 6.4, 8.365], [9.908, 4.815, 6.086], [5.872, 1.86, 5.942], [6.051, 10.083, 11.468], [5.21, 6.528, 7.514], [0.734, 8.533, 10.184], [0.052, 4.085, 14.207], [7.77, 8.082, 8.007], [5.252, 7.115, 10.792], [9.138, 6.91, 9.888], [9.162, 8.438, 5.759], [3.307, 0.58, 7.887], [7.844, 6.807, 8.964], [10.436, 5.675, 14.684], [0.299, 4.04, 12.52], [0.934, 4.253, 5.98], [2.754, 4.671, 11.887], [4.21, 3.451, 8.773], [8.115, 0.58, 9.393], [5.452, 8.726, 15.13], [0.566, 9.801, 9.081], [4.36, 2.353, 11.627], [0.987, 2.714, 5.359], [4.565, 3.307, 10.335], [1.383, 4.032, 7.51], [1.86, 5.415, 5.347], [4.829, 0.07, 7.635], [1.052, 3.341, 10.076], [7.184, 10.073, 10.339], [2.594, 0.757, 6.432], [7.766, 3.491, 6.427], [4.82, 3.413, 12.809], [0.278, 0.039, 5.551], [2.464, 6.873, 5.818], [5.244, 8.676, 11.27], [0.528, 1.597, 7.74], [10.429, 7.249, 10.755], [1.073, 1.298, 6.21], [4.952, 1.628, 18.1], [8.826, 8.118, 14.969], [9.119, 5.292, 19.614], [2.59, 8.691, 23.358], [1.119, 8.694, 21.965], [3.545, 9.776, 13.619], [9.09, 8.702, 21.758], [2.592, 1.689, 23.358], [9.023, 8.711, 19.601], [10.36, 6.964, 20.086], [10.11, 5.541, 17.876], [1.444, 10.442, 23.779], [10.348, 10.365, 20.101], [2.591, 5.187, 23.356], [0.007, 3.44, 22.243], [10.323, 1.502, 18.065], [7.844, 5.193, 23.342], [3.889, 6.94, 23.728], [5.254, 6.942, 22.253], [3.701, 1.73, 19.682], [3.888, 10.44, 23.733], [7.423, 2.049, 18.719], [6.676, 6.729, 16.507], [2.376, 5.543, 17.75], [9.09, 1.692, 21.76], [0.887, 10.496, 13.013], [1.122, 5.19, 21.96], [5.252, 10.441, 22.255], [3.521, 5.164, 19.506], [10.347, 8.691, 18.017], [5.035, 10.442, 20.121], [2.542, 0.058, 19.572], [3.836, 8.695, 21.772], [4.99, 6.918, 20.099], [7.857, 6.984, 19.92], [5.028, 3.474, 20.075], [4.964, 5.279, 18.056], [6.366, 8.692, 21.959], [5.255, 3.44, 22.252], [1.136, 10.386, 18.115], [9.913, 3.463, 20.074], [6.368, 1.69, 21.966], [2.49, 6.933, 19.913], [0.009, 6.942, 22.241], [3.67, 8.69, 19.582], [9.141, 6.945, 23.71], [6.698, 10.439, 23.777], [7.843, 8.693, 23.344], [9.094, 5.193, 21.757], [6.377, 6.88, 18.587], [1.444, 3.442, 23.779], [9.139, 10.444, 23.721], [3.84, 1.688, 21.772], [2.382, 8.563, 17.932], [7.272, 8.602, 16.002], [5.172, 8.682, 18.207], [7.846, 1.69, 23.348], [0.006, 10.444, 22.245], [3.888, 3.437, 23.728], [6.364, 0.036, 18.483], [9.151, 1.578, 19.632], [6.368, 5.193, 21.958], [6.699, 3.445, 23.773], [1.446, 6.939, 23.774], [0.837, 0.553, 10.298], [9.139, 3.443, 23.714], [1.126, 6.981, 18.394], [3.84, 5.187, 21.772], [6.069, 3.433, 18.189], [1.122, 1.692, 21.963], [6.7, 6.943, 23.772], [7.836, 10.372, 19.821], [8.416, 5.134, 16.114], [10.208, 1.534, 11.767], [9.972, 7.526, 12.28], [5.009, 0.969, 14.839], [6.996, 1.801, 15.014], [0.198, 7.734, 14.172], [7.124, 0.164, 16.492], [7.613, 8.63, 18.022], [2.023, 0.945, 16.767], [2.464, 10.1, 11.622], [2.559, 3.315, 19.277], [7.487, 4.898, 18.507], [2.451, 1.294, 14.569], [1.233, 3.274, 17.293], [2.904, 1.742, 12.043], [9.091, 3.519, 14.624], [4.307, 6.545, 16.018], [6.556, 3.408, 16.242]]}, "structure_after_r2SCAN": {"cell_angstrom": [10.5, 10.5, 29.0], "elements": "O O Si O Si O Si O O O O Si O Si O O Si O O O O O O Si O O O O Si O O O Si Si Si O O Si O O Si O Si O O Si Si O O Si O Si Si O Si Si O O O O O O O O O O O Si O O Si Si O O Hf Hf O O O Hf Hf O O O O Hf Hf O Hf O Hf Hf O O O O O O O Hf Hf O O O O O O O O O Hf Hf O O O Hf Hf O O Hf O Hf O O O O Hf O Hf Hf O Hf Hf O O O O O Hf O Hf O O O Ca Bi O O Bi Bi O O O Bi O O Ca Ca O O Ca O", "tags": "000011001110110101010000001100001000010110110011101011110100011001001010111221221112122122212111212211112111122112121222212221112221122212121221111111111111111111", "positions_angstrom": [[2.664, 7.051, 7.438], [5.564, 3.476, 7.909], [6.219, 0.589, 6.939], [2.446, 10.055, 8.849], [4.165, 4.914, 12.74], [8.538, 1.697, 10.487], [6.163, 3.412, 6.408], [1.375, 8.033, 5.405], [5.211, 0.937, 11.245], [6.637, 6.701, 9.976], [6.48, 10.117, 12.996], [8.824, 4.387, 7.226], [5.108, 6.0, 11.94], [5.173, 10.057, 14.09], [7.292, 1.156, 8.051], [0.987, 5.9, 10.475], [5.41, 6.345, 5.915], [4.001, 7.079, 9.8], [6.736, 7.254, 5.606], [9.452, 10.253, 9.013], [0.376, 8.959, 7.656], [8.032, 5.595, 7.906], [9.531, 3.603, 8.467], [0.558, 3.048, 8.489], [3.46, 4.846, 8.487], [6.916, 9.828, 6.204], [3.908, 5.468, 14.191], [1.465, 3.349, 14.767], [0.179, 8.973, 6.058], [4.008, 6.889, 5.221], [3.392, 2.081, 8.509], [5.607, 4.732, 5.591], [1.362, 4.501, 11.163], [7.649, 8.38, 6.396], [3.836, 6.4, 8.365], [9.908, 4.815, 6.086], [5.872, 1.86, 5.942], [6.09, 10.065, 11.4], [5.21, 6.528, 7.514], [0.788, 8.528, 10.136], [0.256, 4.146, 14.068], [7.77, 8.082, 8.007], [5.3, 7.095, 10.776], [9.194, 6.901, 9.846], [9.162, 8.438, 5.759], [3.307, 0.58, 7.887], [7.881, 6.808, 8.955], [10.656, 5.735, 14.53], [0.376, 4.058, 12.39], [0.934, 4.253, 5.98], [2.823, 4.682, 11.806], [4.21, 3.451, 8.773], [8.134, 0.575, 9.373], [5.635, 8.807, 15.014], [0.593, 9.809, 9.066], [4.388, 2.322, 11.577], [0.987, 2.714, 5.359], [4.61, 3.304, 10.319], [1.383, 4.032, 7.51], [1.86, 5.415, 5.347], [4.829, 0.07, 7.635], [1.112, 3.294, 10.035], [7.186, 10.033, 10.248], [2.594, 0.757, 6.432], [7.766, 3.491, 6.427], [4.839, 3.364, 12.783], [0.278, 0.039, 5.551], [2.464, 6.873, 5.818], [5.298, 8.641, 11.3], [0.528, 1.597, 7.74], [10.531, 7.203, 10.65], [1.073, 1.298, 6.21], [5.426, 1.781, 17.82], [9.12, 8.309, 14.691], [9.616, 5.439, 19.302], [3.097, 8.842, 23.047], [1.626, 8.845, 21.653], [3.676, 9.865, 13.567], [9.597, 8.854, 21.446], [3.099, 1.84, 23.046], [9.504, 8.86, 19.272], [10.855, 7.117, 19.782], [10.632, 5.672, 17.602], [1.951, 10.594, 23.468], [10.845, 10.518, 19.785], [3.098, 5.338, 23.044], [0.514, 3.592, 21.931], [10.761, 1.62, 17.752], [8.351, 5.344, 23.031], [4.396, 7.091, 23.417], [5.761, 7.093, 21.941], [4.158, 1.882, 19.372], [4.394, 10.592, 23.422], [7.91, 2.199, 18.388], [7.048, 6.869, 16.224], [2.892, 5.725, 17.453], [9.598, 1.843, 21.449], [0.923, 10.387, 12.988], [1.629, 5.341, 21.648], [5.758, 10.593, 21.944], [4.009, 5.32, 19.238], [10.84, 8.831, 17.707], [5.529, 10.608, 19.818], [3.022, 0.195, 19.348], [4.343, 8.847, 21.461], [5.484, 7.077, 19.808], [8.359, 7.138, 19.595], [5.509, 3.613, 19.784], [5.451, 5.425, 17.808], [6.873, 8.844, 21.648], [5.762, 3.592, 21.941], [1.622, 10.542, 17.888], [10.413, 3.609, 19.753], [6.875, 1.841, 21.654], [2.978, 7.09, 19.632], [0.516, 7.093, 21.93], [4.168, 8.851, 19.292], [9.648, 7.096, 23.399], [7.205, 10.591, 23.466], [8.35, 8.844, 23.033], [9.601, 5.345, 21.446], [6.855, 7.033, 18.294], [1.951, 3.593, 23.468], [9.646, 10.596, 23.409], [4.347, 1.84, 21.46], [2.882, 8.732, 17.656], [7.562, 8.757, 15.712], [5.671, 8.841, 17.933], [8.352, 1.842, 23.037], [0.513, 10.596, 21.934], [4.395, 3.588, 23.417], [6.839, 0.213, 18.186], [9.622, 1.733, 19.319], [6.875, 5.344, 21.647], [7.206, 3.596, 23.462], [1.953, 7.09, 23.462], [0.859, 0.536, 10.321], [9.646, 3.594, 23.402], [1.621, 7.141, 18.109], [4.347, 5.339, 21.46], [6.529, 3.577, 17.91], [1.629, 1.844, 21.652], [7.207, 7.095, 23.46], [8.331, 10.523, 19.503], [8.724, 5.27, 15.85], [10.231, 1.499, 11.782], [10.153, 7.398, 12.201], [5.184, 1.077, 14.707], [7.174, 1.966, 14.686], [0.489, 7.832, 13.993], [7.449, 0.327, 16.148], [8.098, 8.79, 17.684], [2.567, 1.196, 16.665], [2.504, 10.079, 11.581], [3.029, 3.496, 19.031], [7.983, 5.032, 18.193], [2.761, 1.464, 14.45], [1.628, 3.482, 17.086], [2.923, 1.733, 11.976], [9.317, 3.541, 14.504], [4.621, 6.622, 15.841], [6.816, 3.572, 15.941]]}, "run_times": ["melt and quench of 2 cells with the learned potential PET-MAD, 64 runs (162 atoms): 3,067 to 6,773 s each on 4 vCPUs (AMD EPYC, Intel Xeon).", "r²SCAN relaxation, 128 runs (162 atoms): 112 to 903 s each on 16 vCPUs (AMD EPYC, Intel Xeon).", "HSE06 single point, 4 runs (162 atoms): 463 to 796 s each on 16 vCPUs (AMD EPYC)."]}